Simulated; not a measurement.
{"formula": "ZnO", "space_group": "P6_3mc", "property": "the optical frequencies, with the atoms that move in each", "method": {"name": "lattice dynamics at Γ, starting from the crystal as relaxed in PBEsol", "program": "our DFT code", "run_in": "PBEsol", "as_run": ["Our DFT code calculated the vibrations at Γ by perturbation theory in PBEsol, for the relaxed crystal."], "in_general": "The harmonic frequencies at the zone centre of the primitive cell are calculated in the ground state's own method and magnetic order, for a metal or an insulator. They leave out the longitudinal shift, anharmonicity and the rest of the zone, so they can't show that a crystal is stable. Against 15 or more crystals' measurements, r²SCAN's and HSE06's highest frequency was typically 2 or 3% off, more if soft. Our DFT code gives the force constants, or VASP the forces on displaced atoms, from which our own scripts take them. The scripts impose the crystal's symmetry and the acoustic sum rule, and find the modes."}, "notes": ["Our DFT code calculated the vibrations at Γ by perturbation theory in PBEsol, for the relaxed crystal."], "structure": {"cell": {"a": 3.23, "c": 5.213}, "sites": [["Zn", "2b", "1/3", "2/3", 0], ["O", "2b", "1/3", "2/3", 0.379]], "relaxed_in": "PBEsol", "starting_structure": "a measured one from the Crystallography Open Database"}, "values": {"lowest_optical_vibration_at_Γ_in_cm⁻¹": 89, "highest_vibration_at_Γ_without_the_longitudinal_shift_in_cm⁻¹": 531}, "notes_on_the_results": {"notes": ["Optical vibrations at Γ in cm⁻¹, each with the element that has the largest share of its kinetic energy: 89 (×2, 86% Zn), 252 (98% Zn), 370 (80% O), 390 (×2, 80% O), 421 (×2, 86% O), 531 (98% O). In a polar crystal these are the transverse frequencies.", "Each element's frequency in cm⁻¹, if one of its atoms moved in every primitive cell, all in step, with the other atoms held, as a root mean square over sites and directions: Zn 191 and O 395. That leaves out the forces between an atom and its own copies, the nearest 3.2 Å away, so an atom that moved alone could be far faster. The root mean square of all the frequencies at Γ, with the three acoustic ones as zero, is 310 cm⁻¹."]}, "run_times": {"this_calculation": ["Our DFT code, PBEsol DFPT Γ-point phonons with their ground state (4 atoms, 1,008 k-points): 30 s on 4 vCPUs (Intel Xeon)."]}}